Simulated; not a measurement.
{"formula": "In3GaO6", "space_group": "R-3", "property": "relaxed structure and formation energy", "method": {"name": "r²SCAN", "program": "dft", "known_error": "On oxides and halides in our tests, it missed measured formation enthalpies by 0.07 eV per atom and volumes by 1% on average. Its competing phases and elements may have used one too. Put on one zero, their energies agreed within 0.13 meV per atom in nine of ten, but about one magnetic run in fifty ended in another state."}, "notes": ["A learned potential took the relaxation's first steps, and DFT finished it. No distortion of lower symmetry was looked for, except any that an order of spins or orbitals brings, so the crystal may be unstable against one.", "The hull is built from a list of measured and predicted phases of these elements, in the same method. Most of those were relaxed by a learned potential and then loosely by DFT, which in a few left the potential's cell as it was.", "A label such as Ga1 counts that element's sites, in the structure's order.", "The formation energy is relative to tetragonal In, α-Ga and O₂ molecules.", "Our list of phases has no other structure of this formula, so none was compared.", "The gap of an oxide of Zn, Cd, In or tetravalent Sn in r²SCAN is often half the real one."], "structure": {"cell": {"a": 8.94, "c": 10.578}, "sites": [["In", "18f", 0.0426, 0.2667, 0.2067], ["Ga", "3a", 0, 0, 0], ["Ga", "3b", 0, 0, 0.5], ["O", "18f", 0.0241, 0.2036, 0.4026], ["O", "18f", 0.0268, 0.185, 0.883]], "relaxed_in": "r²SCAN", "before_relaxation": {"source": "a calculated one from the Alexandria database", "space_group": "R-3", "cell": {"a": 9.057, "c": 10.759}, "sites": [["In", "18f", 0.042, 0.2658, 0.2074], ["Ga", "3a", 0, 0, 0], ["Ga", "3b", 0, 0, 0.5], ["O", "18f", 0.0254, 0.2046, 0.4033], ["O", "18f", 0.0268, 0.185, 0.8827]]}}, "values": {"formation_energy_eV_per_atom": -1.891, "energy_above_hull_meV_per_atom": 20, "cohesive_energy_eV_per_atom": 4.6, "band_gap_eV": 2.03, "gap_is_direct": false, "least_direct_gap_eV": 2.11, "density_g_per_cm3": 6.94, "volume_Å3_per_atom": 12.2, "magnetic_order": "none", "dimensions_of_bonding": 3, "is_polar": false, "nearest_neighbours_Å": {"Ga–O": 1.98, "In–O": 2.13}, "neighbours": {"In": "6 O at 2.13 to 2.25 Å", "Ga1": "6 O at 1.98 Å [GaO₆ octahedron, angles 85 to 95°]", "Ga2": "6 O at 2.01 Å [GaO₆ octahedron, angles 84 to 96°]", "O1": "1 Ga at 2.01 Å and 3 In (1 at 2.13, 1 at 2.22 and 1 at 2.25 Å)", "O2": "1 Ga at 1.98 Å and 3 In (1 at 2.15, 1 at 2.17 and 1 at 2.21 Å)"}, "shortest_distances_of_other_pairs_Å": {"In–Ga": 3.11, "In–In": 3.3}, "lowest_mixture_of_other_formulas": [{"formula": "In2O3", "space_group": "Ia-3", "share_of_atoms": 0.5, "formation_energy_eV_per_atom": -1.851, "structure_is_from": "the Materials Project"}, {"formula": "InGaO3", "space_group": "P6_3/mmc", "share_of_atoms": 0.5, "formation_energy_eV_per_atom": -1.971, "structure_is_from": "the Materials Project"}], "energy_above_that_mixture_meV_per_atom": 20}, "notes_on_the_results": {"notes": ["Through its 6 O, In shares edges with 4 In and 2 Ga, and corners with 4 In (In–O–In 121 to 123°) and 2 Ga. Through its 6 O, each Ga shares edges with 6 In, and corners with 6 In.", "The relaxed crystal is itself among the listed phases, one from Alexandria.", "No moments survive from a start with parallel spins.", "The band gap is indirect, from the zone-boundary point k = (0.5, 0.5, 0) to Γ. The least direct gap lies at Γ. Here k is in the reciprocal axes of the conventional cell."]}, "run_times": {"relaxation_and_ground_state": ["The learned potential PET-MAD, first guess at the structure, which DFT may not use (20 atoms): 16 s on 4 vCPUs (Intel Xeon).", "r²SCAN single point (20 atoms, 54 k-points, spin-polarised): 8 s on 4 vCPUs (Intel Xeon 6975P-C).", "r²SCAN single point (20 atoms, 196 k-points): 7 s on 16 vCPUs (AMD EPYC).", "r²SCAN relaxation (20 atoms, 54 k-points, 4 steps): 9 s on 4 vCPUs (AMD EPYC 9R45).", "r²SCAN single point with band energies, 3 runs (20 atoms, 54 k-points): from 15 s (bands at 63 k-points) to 19 s (bands at 32 k-points) on 4 vCPUs, summing to 50 s.", "Together these used 7.4 vCPU-minutes."]}}